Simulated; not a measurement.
{"material": "WSSe (Se–W–S from the bottom) on MoSe₂, antiparallel", "series": ["One layer on MoSe₂, antiparallel, on a common lattice: the upper layer changes", "WSSe (Se–W–S from the bottom) on one layer, antiparallel, on a common lattice: the lower layer changes"], "method": "Plane-wave PAW DFT in VASP, with static nuclei and a dipole correction, for a free-standing stack. It's relaxed in r²SCAN+rVV10 at 380 eV and 12×12 k-points, and again in each of rev-vdW-DF2, optB86b-vdW and LDA, on that method's own lattice. The layers are strained to one lattice, at which their tensions cancel, so there is no moiré. HSE06-D3(BJ) gives single points on the r²SCAN+rVV10 structures, at 350 eV and 9×9 k-points. The RPA is a single point on PBEsol's orbitals at the r²SCAN+rVV10 structures, at 350 eV and 6×6 k-points in a cell 21 Å high, extrapolated from a response of up to 150 eV, without its long-wave term. Levels are generalised Kohn–Sham ones, on the mesh and the lines of symmetry, or for HSE06 on its mesh and at the main method's edges and valleys. Spin–orbit coupling is left out unless it's named, and starts with spin were tried in r²SCAN+rVV10. Each layer's type of structure is assumed, and it may never have been made in that form. The whole upper layer is shifted along the cell's long diagonal, and at each shift only its mean place in the plane is held. Each stacking keeps its symmetry, which in the hollows is threefold. Barriers and stresses are read from a Fourier series through those energies and slopes. Real bilayers switch by moving their walls, so the barrier gives no coercive field. The FFT grids are set by hand, so that compared runs share them, and VASP warns wherever one is under its accurate size.", "definitions": "In the eclipsed stacking the facing anions lie over each other, and the hollow ones are a third and two thirds of the cell's long diagonal from it. A stacking's letters are its planes' sites from the bottom, with capitals for the anions and a space between layers. Two layers are parallel if the sites run the same way from the first plane of each to its second. The binding energy is against the layers alone on the same lattice, per area of one interface, and a spacing is between the facing planes of atoms. The potential's step is the electrostatic potential in the vacuum above less that below, and so is positive where the dipole points up. An electron's vacuum level is that much higher below than above. The polarisation is the dipole per area, which is ε₀ times the step. The moved electrons are those that cross the middle of a gap as the layers are put together.", "known_errors": ["Against measurements, r²SCAN+rVV10's mean absolute error, as a share of their mean, is 16% for the steps of BN's and four dichalcogenides' parallel stacks of 2 to 6 layers (chiefly Wang et al., arXiv:2108.07659, and Cao et al., arXiv:2407.20303; 14 values, mostly too low; 18% in changes between like cases, with 13 of 16 the right way; mark met); 2.8% for a BN bilayer's steps up to 1.7 GPa (arXiv:2609.30491; 5 values, mostly too high; 13% in changes between like cases, with 10 of 10 the right way; mark met); 6% for the splittings at K between the layers of WSe₂ (2 values; 36% in changes between like cases, with 1 of 1 the right way; mark met); 7% for bilayers' shear modes (10 values, mostly too low; 29% in changes between like cases, with 4 of 4 the right way; mark met); 6% for their breathing modes (7 values, mostly too low; 48% in changes between like cases, with 5 of 5 the right way; mark met); 51% for a shear wall's width in WS₂ (Weston et al., arXiv:1911.12664, who don't define it; 1 value, too high; mark missed); 0.3% for hexagonal layers' lattice constants, against their bulk crystals' (11 values, mostly too high; 2.2% in changes between like cases, with 53 of 53 the right way; mark met); 1.6% for the distances between layers' middles, against their bulk crystals' (13 values, mostly too high; 3.4% in changes between like cases, with 67 of 67 the right way; mark met). The marks are our own, and were set beforehand.", "Barriers and binding energies weren't checked against measurements. In an early sample of these bilayers, the bridge's energy differs from the RPA's by 6% (40 cases, and 30% at worst) in r²SCAN+rVV10, and by 77% (40 cases, mostly above, and 124% at worst) in HSE06-D3(BJ). Neither the RPA nor HSE06-D3(BJ) has its own spacings, on which that energy depends steeply.", "The LDA has no long-range dispersion. Its binding energies in an early sample of bilayers differ from r²SCAN+rVV10's by 34% (144 cases, mostly below, and 50% at worst).", "In an early sample, Quantum ESPRESSO differs from VASP by 7% (47 cases, mostly below, and at worst −9.9 against +1.9 mV) in the step, and 11% (56 cases, mostly below, and 18% at worst) in the bridge's energy. Each such percentage is the sum of the differences' sizes over the sum of the values'. A later case can differ by more than the sample's worst.", "A Janus layer's own step differs between the codes through Quantum ESPRESSO's potentials, which were made for PBE. In one MoSSe layer its step is 11% under VASP's with PseudoDojo's and 5% over with SG15's, while harder potentials move VASP's by under 2%.", "Band edges and gaps weren't checked against measurements. These methods' gaps, HSE06's included, are usually under a free layer's quasiparticle gap."], "layers_from_the_bottom": [{"layer": "MoSe₂", "structure": "trigonal prismatic (H)", "r²SCAN+rVV10": {"own_lattice_constant_A": 3.302, "strain_percent": -1.07, "size_of_its_own_step_V": 0.0}}, {"layer": "WSSe (Se–W–S from the bottom)", "structure": "trigonal prismatic (H)", "r²SCAN+rVV10": {"own_lattice_constant_A": 3.237, "strain_percent": 0.93, "size_of_its_own_step_V": 0.707}}], "symmetry": "The two hollow stackings aren't related by symmetry, so they can differ in energy, and their dipoles needn't be opposite.", "lattice_constant_A": {"r²SCAN+rVV10": 3.267, "rev-vdW-DF2": 3.261, "optB86b-vdW": 3.259, "LDA": 3.216}, "binding_energy_in_the_lower_hollow_meV_per_A2": {"r²SCAN+rVV10": 21.9, "LDA": 13.61}, "stackings": {"first hollow": {"sites": "AbA BaB", "spacing_A": {"r²SCAN+rVV10": 3.282, "rev-vdW-DF2": 3.183, "optB86b-vdW": 3.194, "LDA": 3.068}, "potential's_step_mV": {"r²SCAN+rVV10": -671.5, "rev-vdW-DF2": -675.6, "optB86b-vdW": -680.9, "LDA": -647.0, "HSE06-D3(BJ)": -708.2}, "upward_force_left_on_the_upper_layer_eV_per_A_per_cell": {"HSE06-D3(BJ)": -0.161}, "electrons_moved_up_1e12_per_cm2": {"r²SCAN+rVV10": [-1.01]}, "shear_mode_of_rigid_layers_per_cm": {"r²SCAN+rVV10": 16.6, "optB86b-vdW": 17.5, "LDA": 20.2}, "breathing_mode_of_rigid_layers_per_cm": {"r²SCAN+rVV10": 28.4, "rev-vdW-DF2": 29.7, "optB86b-vdW": 29.2, "LDA": 30.7}, "gap_eV": {"r²SCAN+rVV10": 1.282, "rev-vdW-DF2": 1.137, "rev-vdW-DF2 with spin–orbit coupling": 1.057, "optB86b-vdW": 1.154, "LDA": 1.123, "HSE06": 1.691}, "valence_and_conduction_edges_against_the_vacuum_above_eV": {"r²SCAN+rVV10": [-5.848, -4.566], "rev-vdW-DF2": [-5.89, -4.753], "rev-vdW-DF2 with spin–orbit coupling": [-5.829, -4.772], "optB86b-vdW": [-5.853, -4.7], "LDA": [-5.877, -4.754], "HSE06": [-6.064, -4.373]}, "their_places": {"r²SCAN+rVV10": ["Γ, with 16% and 84% on the layers from the bottom", "0.55 of the way from Γ to K, with 83% and 17% on the layers from the bottom"], "rev-vdW-DF2 with spin–orbit coupling": ["K, with 3% and 97% on the layers from the bottom", "0.55 of the way from Γ to K, with 75% and 25% on the layers from the bottom"], "HSE06": ["Γ, with 15% and 85% on the layers from the bottom", "0.55 of the way from Γ to K, with 83% and 17% on the layers from the bottom"]}}, "second hollow": {"sites": "AbA CbC", "energy_over_the_first_hollow_meV_per_cell": {"r²SCAN+rVV10": 23.17, "LDA": 38.82, "HSE06-D3(BJ)": 36.78, "RPA@PBEsol": 24.64}, "spacing_A": {"r²SCAN+rVV10": 3.394, "rev-vdW-DF2": 3.313, "optB86b-vdW": 3.326, "LDA": 3.262}, "potential's_step_mV": {"r²SCAN+rVV10": -667.4, "rev-vdW-DF2": -670.9, "optB86b-vdW": -675.9, "LDA": -644.0, "HSE06-D3(BJ)": -705.1}, "upward_force_left_on_the_upper_layer_eV_per_A_per_cell": {"HSE06-D3(BJ)": -0.143}, "electrons_moved_up_1e12_per_cm2": {"r²SCAN+rVV10": [-1.09]}, "shear_mode_of_rigid_layers_per_cm": {"r²SCAN+rVV10": 10.6, "optB86b-vdW": 10.6, "LDA": 9.6}, "breathing_mode_of_rigid_layers_per_cm": {"r²SCAN+rVV10": 25.5, "rev-vdW-DF2": 25.8, "optB86b-vdW": 25.6, "LDA": 23.6}, "gap_eV": {"r²SCAN+rVV10": 1.343, "rev-vdW-DF2": 1.212, "rev-vdW-DF2 with spin–orbit coupling": 1.092, "optB86b-vdW": 1.228, "LDA": 1.248, "HSE06": 1.758}, "valence_and_conduction_edges_against_the_vacuum_above_eV": {"r²SCAN+rVV10": [-5.872, -4.528], "rev-vdW-DF2": [-5.922, -4.71], "rev-vdW-DF2 with spin–orbit coupling": [-5.82, -4.728], "optB86b-vdW": [-5.885, -4.658], "LDA": [-5.948, -4.7], "HSE06": [-6.09, -4.332]}, "their_places": {"r²SCAN+rVV10": ["Γ, with 14% and 86% on the layers from the bottom", "0.55 of the way from Γ to K, with 87% and 13% on the layers from the bottom"], "rev-vdW-DF2 with spin–orbit coupling": ["K, with 1% and 99% on the layers from the bottom", "0.55 of the way from Γ to K, with 80% and 20% on the layers from the bottom"], "HSE06": ["Γ, with 14% and 86% on the layers from the bottom", "0.55 of the way from Γ to K, with 87% and 13% on the layers from the bottom"]}}, "bridge": {"sites": "midway between the hollows", "energy_over_the_first_hollow_meV_per_cell": {"r²SCAN+rVV10": 23.37, "LDA": 33.67, "HSE06-D3(BJ)": 40.85, "RPA@PBEsol": 24.65}, "spacing_A": {"r²SCAN+rVV10": 3.422, "LDA": 3.271}, "potential's_step_mV": {"r²SCAN+rVV10": -672.1, "LDA": -650.4, "HSE06-D3(BJ)": -709.1}, "upward_force_left_on_the_upper_layer_eV_per_A_per_cell": {"HSE06-D3(BJ)": -0.143}}, "eclipsed": {"sites": "AbA AcA", "energy_over_the_first_hollow_meV_per_cell": {"r²SCAN+rVV10": 70.28, "LDA": 73.22, "HSE06-D3(BJ)": 132.43}, "spacing_A": {"r²SCAN+rVV10": 3.849, "rev-vdW-DF2": 3.763, "optB86b-vdW": 3.768, "LDA": 3.767}, "potential's_step_mV": {"r²SCAN+rVV10": -685.7, "rev-vdW-DF2": -691.9, "optB86b-vdW": -696.6, "LDA": -670.1, "HSE06-D3(BJ)": -720.6}, "upward_force_left_on_the_upper_layer_eV_per_A_per_cell": {"HSE06-D3(BJ)": -0.119}}}, "sliding_between_the_hollows": {"change_in_the_step_from_the_first_to_the_second_mV": {"r²SCAN+rVV10": 4.1, "rev-vdW-DF2": 4.6, "optB86b-vdW": 4.9, "LDA": 3.0, "HSE06-D3(BJ)": 3.2}, "half_the_change_in_polarisation_pC_per_m": {"r²SCAN+rVV10": 0.018, "rev-vdW-DF2": 0.021, "optB86b-vdW": 0.022, "LDA": 0.013, "HSE06-D3(BJ)": 0.014}, "methods_agree_on_that_change's_sign": "yes", "methods_agree_on_the_lower_hollow": "yes", "barrier_from_the_lower_hollow_meV_per_cell": {"r²SCAN+rVV10": 26.2, "LDA": 40.15}, "barrier_from_the_lower_hollow_meV_per_A2": {"r²SCAN+rVV10": 2.834, "LDA": 4.483}, "barrier_from_the_higher_hollow_meV_per_cell": {"r²SCAN+rVV10": 3.02, "LDA": 1.33}, "largest_shear_stress_out_of_the_lower_hollow_MPa": {"r²SCAN+rVV10": 587.0, "LDA": 873.0}}, "r²SCAN+rVV10_along_the_long_diagonal": {"shift_from_the_eclipsed_stacking_A": [0.0, 0.943, 1.886, 2.358, 2.829, 3.301, 3.772, 4.715], "energy_meV_per_cell": [70.28, 44.98, 0.0, 10.48, 23.37, 25.9, 23.17, 49.48], "spacing_A": [3.849, 3.617, 3.282, 3.34, 3.422, 3.426, 3.394, 3.645], "potential's_step_mV": [-685.7, -679.8, -671.5, -672.0, -672.1, -669.9, -667.4, -678.6]}, "second_code": {"method": "rev-vdW-DF2 in Quantum ESPRESSO, with PseudoDojo's norm-conserving potentials at 90 Ry, on VASP's structures", "bridge's_energy_over_the_first_hollow_meV_per_cell": {"Quantum ESPRESSO": 22.49}, "first_hollow's_step_mV": {"VASP": -675.6, "Quantum ESPRESSO": -605.3}}, "r²SCAN+rVV10_structure_in_the_first_hollow": {"cell_A": [[2.8291, -1.6334, 0.0], [2.8291, 1.6334, 0.0], [0.0, 0.0, 24.0]], "fractional_positions": {"Se": "0.0000 0.0000 0.2950; 0.0000 0.0000 0.4344; 0.3333 0.3333 0.5712", "Mo": "0.3333 0.3333 0.3647", "W": "0.0000 0.0000 0.6416", "S": "0.3333 0.3333 0.7050"}}, "run_times": ["rev-vdW-DF2 single point in Quantum ESPRESSO, 3 runs (6 atoms): 316 to 380 s each on 16 vCPUs (AMD EPYC, Intel Xeon)."]}